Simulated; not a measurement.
{"formula": "CoNiRh14", "space_group": "Amm2", "property": "orbital make-up of the electronic states", "method": {"name": "r²SCAN, with Löwdin's projections of the states", "program": "our DFT code", "known_error": "In our tests on 61 crystals, our DFT code and VASP agreed within 0.05 eV on a centre and 1 point on a share nine times in ten, but another choice of orbitals often changes a share by 10 to 60% of itself, and typically moves a centre by 0.1 eV, or by 0.3 for an early metal's d and 0.7 for a metal's p."}, "notes": ["Our DFT code projects the states on free atoms' orbitals, made orthogonal by Löwdin's method, and our own script averages over energy, so counts and shares are approximate.", "A shell's centre is the mean energy of the middle 80% of its filled states, over all its element's atoms, and its marks are the means around their 10% and 90% points. Its count includes its share of the bonds, so a formally empty shell has one too.", "Energies are from the Fermi level, and states are counted down to −12 eV. A shell may have gaps between its marks, so its centre is a mean and needn't be a level. Weight in a distant band can pull a mark far out, and the centre too.", "Densities of states are of both spins, and are converged to about 5%, except beside narrow peaks and in dips. Those at the Fermi level are averaged over about 0.1 eV, so beside a steep edge they take in its tail.", "The rest of the states lies in shells that aren't named, such as most elements' outer s, or in no orbital, as between the atoms. Most metals' empty p shells aren't projected on, so their neighbours' counts and shares take in part of that weight.", "The remaining notes are on the crystal's structure and ground state.", "r²SCAN puts the magnetic metals Cr, Fe and Co too low in energy beside many of their compounds, so one that has been made can seem unstable, most of all where that element is among its competing phases.", "r²SCAN can give a metal moments that are too large, or that the real one lacks, and can choose the wrong order."], "values": {"filled_shells": {"Co 3d": {"electrons_per_atom": 7.6, "centre_eV": -2.92, "lower_mark_eV": -5.0, "upper_mark_eV": -0.6}, "Ni 3d": {"electrons_per_atom": 8.7, "centre_eV": -2.17, "lower_mark_eV": -4.2, "upper_mark_eV": -0.6}, "Rh 4d": {"electrons_per_atom": 8.2, "centre_eV": -3.11, "lower_mark_eV": -5.5, "upper_mark_eV": -0.7}}, "states_at_the_fermi_level_per_eV_per_atom": 1.23, "mean_states_per_eV_per_atom_in_ranges_from_the_fermi_level": {"−1.5 to 0 eV": 1.32, "−0.3 to 0 eV": 1.33, "0 to 0.3 eV": 1.22, "0 to 1.5 eV": 1.04}, "shares_at_the_fermi_level_percent": {"Rh 4d": 84, "Co 3d": 6, "Ni 3d": 4, "the rest": 5}, "states_at_the_fermi_level_per_eV_per_atom_of_its_element": {"Co 3d": 1.24, "Ni 3d": 0.87, "Rh 4d": 1.19}}, "structure": {"cell": {"a": 8.698, "b": 5.358, "c": 9.254}, "sites": [["Co", "2a", 0, 0, 0], ["Ni", "2a", 0, 0, 0.4991], ["Rh", "2b", 0.5, 0, 0.1663], ["Rh", "2b", 0.5, 0, 0.6662], ["Rh", "4c", 0.2462, 0, 0.8343], ["Rh", "4c", 0.2471, 0, 0.3336], ["Rh", "4d", 0, 0.2501, 0.751], ["Rh", "4e", 0.5, 0.2496, 0.917], ["Rh", "8f", 0.2435, 0.25, 0.082]], "relaxed_in": "r²SCAN", "starting_structure": "a calculated one from the Alexandria database"}, "ground_state": {"method": "r²SCAN", "program": "our DFT code", "energy_above_hull_meV_per_atom": 37, "magnetic_order": "antiferromagnetic"}, "notes_on_the_results": {"notes": ["Within 1.5 eV of the Fermi level the density of states, per eV and atom and averaged over about 0.1 eV, is highest (1.65) at +0.60 eV. Within 1.5 eV of the Fermi level it is lowest (0.23) at the upper end of that range."]}, "run_times": {"this_property": ["Our DFT code, r²SCAN single point with density of states (32 atoms, 192 k-points, 784-point k-mesh for the density of states, spin-polarised): 15 min on 16 vCPUs (Intel Xeon)."]}}